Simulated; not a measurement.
{"series": "Core levels of the products of the adsorption of SiClx on bare Cu(111)", "what_changes": "the number of Cl", "about": "These values are gathered from the members' own records, and the series may have further members that aren't given here. A pair of members is compared in the methods that have both. The methods disagree on it if two put it in opposite orders, each by more than any stated margin, and it's otherwise too close to tell if one is within that margin. Signs are counted likewise. A percentage is null where the mean size is within the margin. Agreement between methods doesn't show that they're right.", "quantities": [{"quantity": "Si 2p3/2 binding energy from the Fermi level, in eV", "methods_and_checks": ["Plane-wave PAW DFT in VASP 6.6.1, as the difference of total energies with and without a core hole, corrected on a surface for the hole's periodic images. Each functional takes the same structure, which r²SCAN+rVV10 in our DFT code relaxed, mostly from a learned potential's proposal. Each element's binding energies are tied to one measured line, so the functionals' agreement on their size shows little, and it's their changes between members that test them. The runs have a frozen core, and on our test molecules r²SCAN's 2p shifts of Al, Si, P and S were on average 6 to 7% larger than all-electron PySCF's, by up to 0.6 eV, and some metals' were off by as large a share or more. A small shift whose initial- and final-state parts nearly cancel can be off by a larger one. A member with unlike atoms of an element gives the sort that its note names. Unless the quantity names an element, that atom can be of another element from one member to the next, as the one that binds comes first. Outside metals each face has its own zero, its vacuum level, so a change of binding energy between faces includes that of their potentials, and spectra wouldn't show it as it stands. Members can differ in their site and coverage, and their own records have the known errors."], "members": [{"member": "SiCl2", "note": "2p3/2 of Si in ClSi, bonded to Cl, and to 3 Cu of the surface; its sort is unchecked against measurements", "r²SCAN": 99.63, "RPBE": 99.68, "PBEsol": 99.84}, {"member": "SiCl4", "note": "2p3/2 of Si in Cl3Si, bonded to 3 Cl, and to Cu of the surface; its sort is unchecked against measurements", "r²SCAN": 101.47, "RPBE": 101.39, "PBEsol": 101.41}], "agreement": {"margin": 0.1, "all methods": {"on_each_member's_sign": {"agree": 2, "disagree": 0}, "on_each_pair's_order": {"agree": 1, "disagree": 0}}, "RPBE against r²SCAN": {"on_each_member's_sign": {"agree": 2, "disagree": 0}, "on_each_pair's_order": {"agree": 1, "disagree": 0}, "mean_difference": -0.015, "mean_absolute_difference_as_percent_of_the_mean_size": 0.1, "mean_absolute_difference_in_changes_between_members_as_percent_of_their_mean_size": 7.1}, "PBEsol against r²SCAN": {"on_each_member's_sign": {"agree": 2, "disagree": 0}, "on_each_pair's_order": {"agree": 1, "disagree": 0}, "mean_difference": 0.075, "mean_absolute_difference_as_percent_of_the_mean_size": 0.1, "mean_absolute_difference_in_changes_between_members_as_percent_of_their_mean_size": 14.7}}}, {"quantity": "shift of the named atom's line from the free molecule's, in eV", "methods_and_checks": ["Plane-wave PAW DFT in VASP 6.6.1, as the difference of total energies with and without a core hole, corrected on a surface for the hole's periodic images. Each functional takes the same structure, which r²SCAN+rVV10 in our DFT code relaxed, mostly from a learned potential's proposal. Each element's binding energies are tied to one measured line, so the functionals' agreement on their size shows little, and it's their changes between members that test them. The runs have a frozen core, and on our test molecules r²SCAN's 2p shifts of Al, Si, P and S were on average 6 to 7% larger than all-electron PySCF's, by up to 0.6 eV, and some metals' were off by as large a share or more. A small shift whose initial- and final-state parts nearly cancel can be off by a larger one. A member with unlike atoms of an element gives the sort that its note names. Unless the quantity names an element, that atom can be of another element from one member to the next, as the one that binds comes first. Outside metals each face has its own zero, its vacuum level, so a change of binding energy between faces includes that of their potentials, and spectra wouldn't show it as it stands. Members can differ in their site and coverage, and their own records have the known errors."], "members": [{"member": "SiCl2", "note": "2p3/2 of Si in ClSi, bonded to Cl, and to 3 Cu of the surface; counted from free SiCl2's Si bonded to 2 Cl; its sort is unchecked against measurements", "r²SCAN": -4.75, "RPBE": -4.78, "PBEsol": -4.46}, {"member": "SiCl4", "note": "2p3/2 of Si in Cl3Si, bonded to 3 Cl, and to Cu of the surface; counted from free SiCl4's Si bonded to 4 Cl; its sort is unchecked against measurements", "r²SCAN": -3.88, "RPBE": -3.91, "PBEsol": -3.66}], "agreement": {"margin": 0.1, "all methods": {"on_each_member's_sign": {"agree": 2, "disagree": 0}, "on_each_pair's_order": {"agree": 1, "disagree": 0}}, "RPBE against r²SCAN": {"on_each_member's_sign": {"agree": 2, "disagree": 0}, "on_each_pair's_order": {"agree": 1, "disagree": 0}, "mean_difference": -0.03, "mean_absolute_difference_as_percent_of_the_mean_size": 0.7, "mean_absolute_difference_in_changes_between_members_as_percent_of_their_mean_size": 0.0}, "PBEsol against r²SCAN": {"on_each_member's_sign": {"agree": 2, "disagree": 0}, "on_each_pair's_order": {"agree": 1, "disagree": 0}, "mean_difference": 0.255, "mean_absolute_difference_as_percent_of_the_mean_size": 5.9, "mean_absolute_difference_in_changes_between_members_as_percent_of_their_mean_size": 8.0}}}, {"quantity": "Cl 2p3/2 binding energy from the Fermi level, in eV", "methods_and_checks": ["Plane-wave PAW DFT in VASP 6.6.1, as the difference of total energies with and without a core hole, corrected on a surface for the hole's periodic images. Each functional takes the same structure, which r²SCAN+rVV10 in our DFT code relaxed, mostly from a learned potential's proposal. Each element's binding energies are tied to one measured line, so the functionals' agreement on their size shows little, and it's their changes between members that test them. The runs have a frozen core, and on our test molecules r²SCAN's 2p shifts of Al, Si, P and S were on average 6 to 7% larger than all-electron PySCF's, by up to 0.6 eV, and some metals' were off by as large a share or more. A small shift whose initial- and final-state parts nearly cancel can be off by a larger one. A member with unlike atoms of an element gives the sort that its note names. Unless the quantity names an element, that atom can be of another element from one member to the next, as the one that binds comes first. Outside metals each face has its own zero, its vacuum level, so a change of binding energy between faces includes that of their potentials, and spectra wouldn't show it as it stands. Members can differ in their site and coverage, and their own records have the known errors."], "members": [{"member": "SiCl2", "note": "2p3/2 of Cl, bonded to 3 Cu of the surface; its sort is unchecked against measurements", "r²SCAN": 198.33, "RPBE": 198.4, "PBEsol": 198.41}, {"member": "SiCl4", "note": "2p3/2 of Cl, bonded to 3 Cu of the surface; its sort is unchecked against measurements", "r²SCAN": 198.32, "RPBE": 198.38, "PBEsol": 198.39}], "agreement": {"margin": 0.1, "all methods": {"on_each_member's_sign": {"agree": 2, "disagree": 0}, "on_each_pair's_order": {"agree": 0, "disagree": 0, "too_close_to_tell": 1}}, "RPBE against r²SCAN": {"on_each_member's_sign": {"agree": 2, "disagree": 0}, "on_each_pair's_order": {"agree": 0, "disagree": 0, "too_close_to_tell": 1}, "mean_difference": 0.065, "mean_absolute_difference_as_percent_of_the_mean_size": 0.0, "mean_absolute_difference_in_changes_between_members_as_percent_of_their_mean_size": null}, "PBEsol against r²SCAN": {"on_each_member's_sign": {"agree": 2, "disagree": 0}, "on_each_pair's_order": {"agree": 0, "disagree": 0, "too_close_to_tell": 1}, "mean_difference": 0.075, "mean_absolute_difference_as_percent_of_the_mean_size": 0.0, "mean_absolute_difference_in_changes_between_members_as_percent_of_their_mean_size": null}}}, {"quantity": "shift from the substrate's own line, of a surface atom that the species has changed, in eV", "methods_and_checks": ["Plane-wave PAW DFT in VASP 6.6.1, as the difference of total energies with and without a core hole, corrected on a surface for the hole's periodic images. Each functional takes the same structure, which r²SCAN+rVV10 in our DFT code relaxed, mostly from a learned potential's proposal. Each element's binding energies are tied to one measured line, so the functionals' agreement on their size shows little, and it's their changes between members that test them. The runs have a frozen core, and on our test molecules r²SCAN's 2p shifts of Al, Si, P and S were on average 6 to 7% larger than all-electron PySCF's, by up to 0.6 eV, and some metals' were off by as large a share or more. A small shift whose initial- and final-state parts nearly cancel can be off by a larger one. A member with unlike atoms of an element gives the sort that its note names. Unless the quantity names an element, that atom can be of another element from one member to the next, as the one that binds comes first. Outside metals each face has its own zero, its vacuum level, so a change of binding energy between faces includes that of their potentials, and spectra wouldn't show it as it stands. Members can differ in their site and coverage, and their own records have the known errors."], "members": [{"member": "SiCl2", "note": "2p3/2 of surface Cu bonded to 9 Cu, and to Si of the species; its sort is unchecked against measurements", "r²SCAN": 0.27, "RPBE": 0.27, "PBEsol": 0.28}, {"member": "SiCl4", "note": "2p3/2 of surface Cu bonded to 9 Cu, and to Si of the species; its sort is unchecked against measurements", "r²SCAN": 0.47, "RPBE": 0.46, "PBEsol": 0.46}], "agreement": {"margin": 0.1, "all methods": {"on_each_member's_sign": {"agree": 2, "disagree": 0}, "on_each_pair's_order": {"agree": 1, "disagree": 0}}, "RPBE against r²SCAN": {"on_each_member's_sign": {"agree": 2, "disagree": 0}, "on_each_pair's_order": {"agree": 1, "disagree": 0}, "mean_difference": -0.005, "mean_absolute_difference_as_percent_of_the_mean_size": 1.4, "mean_absolute_difference_in_changes_between_members_as_percent_of_their_mean_size": 5.0}, "PBEsol against r²SCAN": {"on_each_member's_sign": {"agree": 2, "disagree": 0}, "on_each_pair's_order": {"agree": 1, "disagree": 0}, "mean_difference": 0.0, "mean_absolute_difference_as_percent_of_the_mean_size": 2.7, "mean_absolute_difference_in_changes_between_members_as_percent_of_their_mean_size": 10.0}}}]}